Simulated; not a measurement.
{"formula": "La2YTe3", "space_group": "Immm", "property": "relaxed structure and formation energy", "method": {"name": "r²SCAN+rVV10", "program": "dft"}, "notes": ["A learned potential took the relaxation's first steps, and DFT finished it. No distortion of lower symmetry was looked for, except any that an order of spins or orbitals brings, so the crystal may be unstable against one.", "The values with spin–orbit coupling rest on a further run, with no atom moved. All the others leave it out.", "The hull is built from a list of measured and predicted phases of these elements, in the same method. Most of those were relaxed by a learned potential and then loosely by DFT, which in a few left the potential's cell as it was.", "In our tests the cohesive energies of 22 transition metals missed by 0.4 eV per atom on average, and a compound carries its elements' errors in proportion.", "The states at the Fermi level are averaged over about 0.1 eV.", "A label such as Te1 counts that element's sites, in the structure's order.", "The formation energy is relative to double hcp La, hcp Y (ferromagnetic in r²SCAN+rVV10, unlike the real metal; the moments lower that metal by about 40 meV per Y atom) and trigonal Te."], "structure": {"cell": {"a": 4.46, "b": 6.366, "c": 13.567}, "sites": [["La", "4i", 0, 0, 0.3284], ["Y", "2a", 0, 0, 0], ["Te", "2d", 0.5, 0, 0.5], ["Te", "4j", 0.5, 0, 0.1563]], "relaxed_in": "r²SCAN+rVV10", "before_relaxation": {"source": "a calculated one from the Alexandria database", "space_group": "Immm", "cell": {"a": 4.491, "b": 6.388, "c": 13.576}, "sites": [["La", "4i", 0, 0, 0.329], ["Y", "2a", 0, 0, 0], ["Te", "2d", 0.5, 0, 0.5], ["Te", "4j", 0.5, 0, 0.1572]]}}, "values": {"formation_energy_eV_per_atom": -1.735, "energy_above_hull_meV_per_atom": 19, "cohesive_energy_eV_per_atom": 5.12, "band_gap_eV": 0.0, "states_at_fermi_level_per_eV_per_atom": 0.65, "unenhanced_sommerfeld_coefficient_mJ_per_K2_per_mol_of_atoms": 1.52, "density_g_per_cm3": 6.46, "volume_Å3_per_atom": 32.1, "magnetic_order": "none", "formation_energy_with_spin_orbit_eV_per_atom": -1.727, "band_gap_with_spin_orbit_eV": 0.0, "states_at_fermi_level_with_spin_orbit_per_eV_per_atom": 0.64, "dimensions_of_bonding": 3, "is_polar": false, "nearest_neighbours_Å": {"Y–Te": 3.08, "La–Te": 3.19}, "neighbours": {"La": "6 Te (2 at 3.19, 2 at 3.22 and 2 at 3.23 Å) [LaTe₆ octahedron]", "Y": "6 Te (4 at 3.08 and 2 at 3.18 Å) [YTe₆ octahedron]", "Te1": "2 Y at 3.18 Å and 4 La at 3.22 Å", "Te2": "2 Y at 3.08 Å and 4 La (2 at 3.19 and 2 at 3.23 Å)"}, "lowest_mixture_of_other_formulas": [{"formula": "LaTe", "space_group": "Fm-3m", "share_of_atoms": 0.667, "formation_energy_eV_per_atom": -1.842, "structure_is_from": "the Materials Project"}, {"formula": "YTe", "space_group": "P6_3/mmc", "share_of_atoms": 0.333, "formation_energy_eV_per_atom": -1.578, "structure_is_by_analogy": true}], "energy_above_that_mixture_meV_per_atom": 19}, "notes_on_the_results": {"notes": ["Through its 6 Te, La shares edges with 7 La and 5 Y, and corners with 4 La (La–Te–La 173 to 180°) and 2 Y. Through its 6 Te, Y shares edges with 10 La and 2 Y, and corners with 4 La and 2 Y (Y–Te–Y 180°).", "Another structure of this formula, one from Alexandria in space group Fddd, lies 8 meV per atom below the crystal. That structure has a formation energy of −1.743 eV per atom and 32.0 Å³ per atom, and is listed with 24 atoms in its primitive cell. On its own mesh of k-points, that structure's gap is zero in r²SCAN+rVV10.", "The YTe in the mixture lies 35 meV per atom below a measured form, which is in space group Fm-3m (COD 9008769).", "No lower state came from starting with parallel or opposed spins."], "on_the_method": {"known_error": "On compounds with a large volume per atom in our tests, it missed measured formation enthalpies by 0.06 eV per atom and volumes by 1.7% on average. Its competing phases and elements may have used any of our builds. Put on one zero, their energies agreed within 0.13 meV per atom in nine of ten, but about one magnetic run in fifty ended in another state."}}, "run_times": {"relaxation_and_ground_state": ["The learned potential PET-MAD, first guess at the structure, which DFT may not use (6 atoms): 12 s on 4 vCPUs (AMD EPYC).", "r²SCAN+rVV10 single point, 9 runs (6 atoms): from 8 s (48 k-points, spin-polarised) to 27 s (200 k-points, spin-polarised, light settings) on 4 vCPUs, summing to 2.1 min.", "r²SCAN+rVV10 single point, 4 runs (12 atoms, spin-polarised, light settings): from 11 s (100 k-points) to 15 s (120 k-points) on 16 vCPUs (AMD EPYC), summing to 51 s.", "r²SCAN+rVV10 relaxation, 2 runs (6 atoms): 8 s (192 k-points, 5 steps) and 13 s (480 k-points, 4 steps) on 16 vCPUs (AMD EPYC).", "r²SCAN+rVV10 single point with band energies (6 atoms, 240 k-points, bands at 220 k-points): 8 s on 16 vCPUs (AMD EPYC).", "r²SCAN+rVV10 single point with density of states (6 atoms, 135 k-points, 1,080-point k-mesh for the density of states): 8 s on 16 vCPUs (AMD EPYC).", "r²SCAN+rVV10+SOC single point with density of states (6 atoms, 135 k-points, 1,080-point k-mesh for the density of states): 23 s on 16 vCPUs (AMD EPYC).", "Together these used 39 vCPU-minutes."]}}